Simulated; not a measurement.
{"formula": "Cu2CdGeTeS3", "space_group": "Cm", "property": "point defect", "of": {"defect": "Fe on Cu's site"}, "method": {"name": "r²SCAN supercell at one k-point, searched from several starting structures in PBEsol, corrected for its size, and set against HSE06's band edges", "program": "VASP 6.6.1, with our DFT code for the band edges and the permittivity, and pydefect 0.10.1 for the correction", "known_error": "Twenty-nine levels of Ti to Cu, nearly all in tetrahedral semiconductors, were 0.2 eV from measured ones on average, but both in gaps of over 3.5 eV were 0.8 too high; formation energies were 0.5 eV off for Schottky and Frenkel pairs, nearly all in halides, and a like calculation of neutral oxygen vacancies was 0.8 eV off."}, "notes": ["Charges from +3 to −1 were calculated, in a supercell of 48 atoms whose images lie 10.4 Å apart. There, at one mean-value k-point, away from Γ, VASP relaxed 25 defect structures with PBEsol, and then, with r²SCAN, the best at each charge that the defect held. A relaxation stops, often at its first step in the second functional, once it is predicted to gain under 4 meV more in the first or 8 meV in the second, and that gain is counted. One that runs out of steps may have up to 50 meV left. The size correction (after Kumagai and Oba) uses a static permittivity of 11.2 to 11.7 by axis, from our DFT code's perturbation theory with r²SCAN. That functional gives this crystal a direct gap of only 0.50 eV, so the permittivity is a rough one, from a coarse k-mesh that avoids the points of high symmetry.", "Where Fe has a partly filled d or f shell, its levels are less sure, since r²SCAN misplaces such a shell.", "The remaining notes are on the crystal's structure and ground state.", "r²SCAN puts Cu's and Ag's filled d levels too high, so such a compound's gap is typically 0.6 to 1.1 eV too narrow, and can close."], "caution": "Some of these results are doubtful; see the notes after them.", "values": {"host_band_gap_eV": 1.2, "stable_charges": [1, 0], "transition_levels": [{"charges": "+1/0", "above_valence_band_eV": 0.92, "below_conduction_band_eV": 0.28}], "formation_energy_with_fermi_level_at_valence_band_top_eV": {"+1": -0.05, "0": 0.87, "-1": 2.71}, "formation_energy_with_fermi_level_in_mid_gap_eV": 0.55, "growth_for_these_energies": {"favours_the_defect": "most", "chemical_potentials_from_elements_at_0_K_eV": {"Fe": -0.61, "Cu": -0.3}, "in_equilibrium_with": ["the phases into which the crystal would decompose, in its place", "solid CdTe from the Materials Project", "solid GeTe from Alexandria", "solid Cu₅Ge₂S₇ (structure by analogy)", "solid Cu₂CdGeS₄ from the Materials Project", "solid Cu₂FeGeS₄ from the Materials Project"]}, "unpaired_electrons": {"+1": 4, "0": 3}, "capture_of_a_carrier": {"charge_before": 0, "captures": "hole", "zero_phonon_line_eV": 0.92, "relaxation_energy_eV": 0.11, "mean_phonon_energy_meV": null, "huang_rhys_factor": null, "classical_barrier_to_nonradiative_capture_eV": null, "emission_peak_if_radiative_eV": 0.81, "emission_width_at_300_K_eV": 0.17}}, "structure": {"cell": {"a": 8.033, "b": 7.992, "c": 6.672, "beta": 125.58}, "sites": [["Cu", "4b", 0, 0.2234, 0], ["Cd", "2a", 0.4881, 0, 0.4547], ["Ge", "2a", 0.9656, 0, 0.4669], ["Te", "2a", 0.3575, 0, 0.7596], ["S", "2a", 0.8784, 0, 0.7346], ["S", "4b", 0.3474, 0.2754, 0.2073]], "relaxed_in": "r²SCAN", "starting_structure": "a calculated one from the Open Quantum Materials Database"}, "ground_state": {"method": "r²SCAN", "program": "our DFT code", "energy_above_hull_meV_per_atom": 41, "magnetic_order": "none"}, "notes_on_the_results": {"notes": ["Aligned by the mean electrostatic potential, HSE06's valence-band top lies 0.57 eV below r²SCAN's, and its conduction-band bottom 0.12 eV above r²SCAN's, whose gap is 0.51 eV with the supercell's settings. These values leave out spin–orbit coupling, which hardly changes the ground state's gap. Unless it is said below, a deep level stays put while those edges move, so its depth changes by that edge's shift.", "At a charge of +1, with four unpaired electrons and 90% of the atoms' spin on one Fe, it has 3 S at 2.32 to 2.35 Å and 1 Te at 2.64 Å, where Cu had 3 S at 2.29 to 2.32 Å and 1 Te at 2.58 Å. At a charge of 0, with three unpaired electrons and 94% of the atoms' spin on one Fe, it has 3 S at 2.29 to 2.34 Å and 1 Te at 2.61 Å, where Cu had 3 S at 2.29 to 2.32 Å and 1 Te at 2.58 Å.", "These energies put the crystal 41 meV per atom above its competing phases of other formulas, so it is taken as level with them, which narrows the chemical potentials' range or fixes them.", "At a charge of 0 the defect can capture a hole from the valence-band top, which frees 0.92 eV. The atoms then move, by 1.7 amu^½ Å in mass-weighted distance, and give 0.11 eV to phonons, so the emission peaks at 0.81 eV. Of that relaxation, 0.05 eV is the correction for the cell's size, mostly for the ions' polarisation beyond it. The motion and its forces are only those within the cell. They relax too little within the cell for the phonons' energy to be told from noise, but by a classical estimate the band is 0.17 eV wide at half its height at 300 K. As it came, that energy is 23 meV, for a Huang–Rhys factor of 4.6, which is only for information. The two states' parabolas cross 1.5 eV up, which is the classical barrier to capture without light. Any error in HSE06's gap passes into these energies. This isn't the light of a transition within Fe's own d or f shells, which wasn't calculated. With so little relaxation the barrier can't be told from noise either. In our tests in GaN, this method's emission peaks were 0.15 to 0.9 eV too low.", "These numbers aren't settled, and are only for information. With the Fermi level at the valence-band top, the formation energy came out at 2.68 eV at a charge of +3.", "With the Fermi level less than 0.05 eV above the valence-band top its energy is below zero, so it would form until it had pushed the Fermi level back.", "At a charge of −1, where it isn't stable, the last carriers may be the band's own, which only so small a cell holds near the defect. Only the nearest neighbours are listed, so longer bonds may be left out."]}, "run_times": {"this_property": ["Our DFT code, r²SCAN single point (8 atoms, 60 k-points): 6 s on 4 vCPUs (AMD EPYC).", "Our DFT code, HSE06 single point with band energies (8 atoms, 80 k-points, bands at 1 k-point): 44 s on 16 vCPUs (AMD EPYC).", "Our DFT code, r²SCAN single point with band energies (8 atoms, 5×5×5 k-mesh, bands at 4 k-points): 11 s on 4 vCPUs (AMD EPYC).", "Our DFT code, r²SCAN DFPT permittivity and Born charges with their ground state (8 atoms, 48 k-points): 69 s on 16 vCPUs (AMD EPYC).", "Our DFT code, r²SCAN DFPT Γ-point phonons with their ground state (8 atoms, 48 k-points): 9.9 min on 16 vCPUs (AMD EPYC).", "pydefect, finite-size charge corrections, 29 runs: 1 to 3 s each on 4 vCPUs (AMD EPYC), summing to 62 s.", "Its runs, timed or not, include those on the perfect crystal, and any on an element, but not those behind its hull of competing phases."]}}